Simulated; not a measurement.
{"formula": "Bi", "space_group": "C2/m", "property": "plasma frequency and Fermi velocity", "method": {"name": "r²SCAN+rVV10", "program": "The DFT code and BoltzTraP2 26.3.1", "known_error": "In our tests on 28 metals, its plasma frequencies missed the measured ones by 13% in the median and were mostly too high, most of all in the magnets Fe and FeSn, at 1.7 and 2.6 times the measured."}, "notes": ["BoltzTraP2 interpolated the bands from 2351 irreducible k-points. The sums over the Fermi surface are at 300 K, without spin–orbit coupling. The plasma frequency is Drude's, unscreened. All electrons are taken to have one mean free path λ, which isn't calculated. Correlations that make electrons heavier are left out."], "caution": "The crystal's structure or ground state is in some doubt; see the notes after the results.", "structure": {"cell": {"a": 6.79, "b": 6.233, "c": 3.318, "beta": 109.23}, "sites": [["Bi", "4i", 0.2411, 0, 0.1223]], "relaxed_in": "r²SCAN+rVV10", "starting_structure": "a calculated one from the Materials Project"}, "values": {"plasma_frequency_eV": 8.96, "rms_fermi_velocity_1e5_m_per_s": 14.4, "resistivity_times_mean_free_path_1e-16_ohm_m2": 9.16, "lowest_plasma_frequency_eV": 7.11, "highest_plasma_frequency_eV": 10.1, "resistivity_times_mean_free_path_along_best_axis_1e-16_ohm_m2": 7.51, "resistivity_times_mean_free_path_along_worst_axis_1e-16_ohm_m2": 12.8}, "ground_state": {"method": "r²SCAN+rVV10", "program": "dft", "energy_above_hull_meV_per_atom": 66, "magnetic_order": "none"}, "notes_on_the_results": {"notes": ["The plasma frequency is 10.10 eV along b, 9.39 at 3° from c and 7.11 at 3° from the normal to the bc plane, with a root mean square of 8.96.", "The resistivity times λ is 7.51 × 10⁻¹⁶ Ω m² along b, 8.61 at 4° from c and 12.8 at 4° from the normal to the bc plane, with a harmonic mean of 9.16.", "The remaining notes are on the crystal's structure and ground state.", "Started from a learned potential's guess instead, DFT relaxes the crystal into another form, with space group Pm-3m and 33.80 Å³ per atom, which is 13 meV per atom lower.", "Another structure of this formula, a measured one (COD 9009658) in space group R-3m, lies 66 meV per atom below the crystal."]}, "run_times": {"this_property": ["r²SCAN+rVV10 single point with band energies, 4 runs (2 atoms, 726 k-points): from 6 s (bands at 320 k-points) to 9 s (bands at 917 k-points) on 4 vCPUs (AMD EPYC), summing to 29 s.", "r²SCAN+rVV10 single point with band energies (2 atoms, 726 k-points, bands at 2,351 k-points): 9 s on 16 vCPUs (AMD EPYC).", "BoltzTraP2, band interpolation and Boltzmann transport, 3 runs (2 atoms, 2 bands): from 5 s (320 irreducible k-points) to 29 s (2,351 irreducible k-points) on 4 vCPUs (AMD EPYC), summing to 40 s.", "Together these used 7.0 vCPU-minutes."]}}